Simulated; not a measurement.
{"formula": "CaRhGa2", "space_group": "Cmcm", "property": "orbital make-up of the electronic states", "method": {"name": "r²SCAN, with Löwdin's projections of the states", "program": "our DFT code", "known_error": "In our tests on 61 crystals, our DFT code and VASP agreed within 0.05 eV on a centre and 1 point on a share nine times in ten, but another choice of orbitals often changes a share by 10 to 60% of itself, and typically moves a centre by 0.1 eV, or by 0.3 for an early metal's d and 0.7 for a metal's p."}, "notes": ["Our DFT code projects the states on free atoms' orbitals, made orthogonal by Löwdin's method, and our own script averages over energy, so counts and shares are approximate.", "A shell's centre is the mean energy of the middle 80% of its filled states, over all its element's atoms, and its marks are the means around their 10% and 90% points. Its count includes its share of the bonds, so a formally empty shell has one too.", "Energies are from the Fermi level, and states are counted down to −12 eV, or −17 for Ga 4s and Ga 4p. A shell may have gaps between its marks, so its centre is a mean and needn't be a level. Weight in a distant band can pull a mark far out, and the centre too.", "Densities of states are of both spins, and are converged to about 5%, except beside narrow peaks and in dips. Those at the Fermi level are averaged over about 0.1 eV, so beside a steep edge they take in its tail.", "The rest of the states lies in shells that aren't named, such as most elements' outer s, or in no orbital, as between the atoms. Most metals' empty p shells aren't projected on, so their neighbours' counts and shares take in part of that weight.", "The empty d shell of Ca is projected on for the shares, and not for the counts.", "The d shell of Ca is wide enough to take in part of the neighbours' states, so its weight at the Fermi level can be too high."], "caution": "The crystal's structure or ground state is in some doubt; see the notes after the results.", "values": {"filled_shells": {"Rh 4d": {"electrons_per_atom": 8.5, "centre_eV": -2.51, "lower_mark_eV": -4.3, "upper_mark_eV": -1.1}, "Ga 4s": {"electrons_per_atom": 1.2, "centre_eV": -6.47, "lower_mark_eV": -8.7, "upper_mark_eV": -2.1}, "Ga 4p": {"electrons_per_atom": 2.3, "centre_eV": -2.81, "lower_mark_eV": -6.8, "upper_mark_eV": -0.4}}, "states_at_the_fermi_level_per_eV_per_atom": 0.48, "mean_states_per_eV_per_atom_in_ranges_from_the_fermi_level": {"−1.5 to 0 eV": 0.53, "−0.3 to 0 eV": 0.5, "0 to 0.3 eV": 0.47, "0 to 1.5 eV": 0.38}, "shares_at_the_fermi_level_percent": {"Ga 4p": 47, "Rh 4d": 25, "Ca 3d": 16, "Ga 4s": 5, "the rest": 6}, "states_at_the_fermi_level_per_eV_per_atom_of_its_element": {"Ca 3d": 0.3, "Rh 4d": 0.48, "Ga 4s": 0.051, "Ga 4p": 0.45}}, "structure": {"cell": {"a": 4.171, "b": 10.354, "c": 7.036}, "sites": [["Ca", "4c", 0, 0.0628, 0.25], ["Rh", "4c", 0, 0.7868, 0.25], ["Ga", "8f", 0, 0.3429, 0.0561]], "relaxed_in": "r²SCAN", "starting_structure": "a calculated one from the Alexandria database"}, "ground_state": {"method": "r²SCAN", "program": "our DFT code", "energy_above_hull_meV_per_atom": 27, "magnetic_order": "none"}, "notes_on_the_results": {"notes": ["Within 1.5 eV of the Fermi level the density of states, per eV and atom and averaged over about 0.1 eV, is highest (0.66) at the lower end of that range. Within 1.5 eV of the Fermi level it is lowest (0.27) at +1.45 eV.", "The remaining notes are on the crystal's structure and ground state.", "The crystal lies 27 meV per atom above another structure of this formula, one from OQMD in space group Pnma."]}, "run_times": {"this_property": ["Our DFT code, r²SCAN single point with density of states, 2 runs (8 atoms, 405 k-points, 2,890-point k-mesh for the density of states): 20 to 21 s each on 16 vCPUs (AMD EPYC).", "Of these, the runs added for the analysis of the shells (methods run: r²SCAN) used 5.6 vCPU-minutes.", "Of these, the runs added for the analysis of the Fermi level (methods run: r²SCAN) used 5.3 vCPU-minutes.", "A calculation may also rest on runs that weren't added for it."]}}